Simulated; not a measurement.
{"property": "adsorption energy", "adsorbate": "Hhfac", "adsorbate_name": "hexafluoroacetylacetone (enol)", "adsorbate_formula": "C5H2F6O2", "surface": "TiN(111), with a full layer of O in the places of the next N", "series": ["Adsorption of the β-diketones on TiN(111), with a full layer of O in the places of the next N, changing the end groups", "Adsorption of Hhfac on TiN(111), changing how the surface is ended"], "definition": "The energy of the slab with one adsorbate, less those of the relaxed clean slab and the free adsorbate, so that a negative one means binding. It has no zero-point, thermal or spin–orbit term.", "method": "Plane-wave PAW DFT, with a dipole correction and Gaussian smearing of 0.2 eV, extrapolated to none. r²SCAN+rVV10 relaxed the slabs at a cutoff of 570 eV with a shifted 2×2 mesh, and their energies are single points with a shifted 3×3 mesh. rev-vdW-DF2 and vdW-DF2 each relaxed the lowest structure and its references again, with no search of its own (so a looser form may be lower in it) and with the slab scaled to its own lattice, at 510 eV (570 for vdW-DF2). The free adsorbate is in a box, at Γ with 0.01 eV of smearing, relaxed from a conformer that the learned potential OrbMol chose. The DFT code's cutoffs are the middle of a smooth edge, and its single points have its search for lower electronic states. The slab's runs have no spin.", "slab": "The slab was cut from the bulk crystal, with 7 atomic layers, of which 4 are Ti. The lowest 3 are held at the bulk's places. A held layer of O covers its back. Its cell has 48 Ti, 36 N and 24 O, and one adsorbate on one side, which is 1.08 per nm².", "search": "The learned potential PET-MAD with D3 and another learned potential proposed poses from 240 starts and 48 further moves. DFT took a few steps in 10 trials, and went on to relax 3. The search was for the whole molecule, and didn't look for its reactions, whose products may lie much lower. Starts were put in contact, so a barrier may lie between the gas and a structure here.", "known_errors": "This sort of face wasn't checked against measurements. On others r²SCAN+rVV10 mostly bound small adsorbates too strongly, with mean errors of 23% for atoms, radicals and CO on bare metals, 31% for other molecules there and 41% on bare conducting compounds. Against the RPA on its own structures, on Cu, Ru, Mo and TiN, r²SCAN+rVV10 bound molecules more strongly by 0.42 eV on average (44%, in 38 cases), and atoms and radicals by 0.45 eV (12%, in 17). rev-vdW-DF2 did so by 21% and 13%. In 70 random cases, two searches that were at least as thorough as this one differed by over 0.05 eV in five (by up to 1.2 eV, or about 50%), and in a sixth only one of them found a minimum with the molecule whole. So a lower structure is missed in a few per cent or more. In 25 cases, 1.3 to 2 times the area moved the energy by 0.02 eV on average (1%), and 0.19 at most. On ten metallic faces two more held layers moved CO's and O's energies by 0.06 eV on average (2%), and by 0.13 at most.", "notes": ["The full, ordered layer is an idealised ending."], "adsorption_energy_eV": {"r²SCAN+rVV10": -0.99, "rev-vdW-DF2": -0.62, "vdW-DF2": -1.36}, "agreement": "The 3 functionals agree on the sign. They span 0.74 eV, or 75% of r²SCAN+rVV10's value.", "in_r²SCAN+rVV10": {"geometry": {"about": "A bond here is a distance within 0.4 Å of the sum of two covalent radii, or 0.3 Å with H.", "binding": "1 of its O is bonded to 1 Ti of the surface; 1 of its C is bonded to 1 Ti of the surface. Within the slab 3 Ti–N bonds opened.", "bonds_to_the_surface": {"adsorbate O (which had bonds to 1 C) to surface Ti (which had 3 N and 3 O among its neighbours)": {"ang": [1.88], "bond_index_ICOBI": [0.81]}, "adsorbate C (which had bonds to 2 C and 1 O) to surface Ti (which had 3 N and 3 O among its neighbours)": {"ang": [2.12], "bond_index_ICOBI": [0.48]}}, "height_of_its_lowest_F_over_the_outermost_O_ang": 2.41, "its_most_changed_bonds_free_and_adsorbed_ang": {"C–O": [[1.233, 1.371], [1.307, 1.335]], "C–C": [[1.541, 1.496], [1.518, 1.508], [1.363, 1.358], [1.428, 1.428]], "O–H": [[1.011, 0.978]]}, "angles_free_and_adsorbed_deg": {"at its bonded C": [[116.8, 118.9, 124.3], [114.4, 120.6, 121.5]]}, "largest_move_in_the_slab_but_for_H_ang": {"Ti": 1.8}, "shortest_distance_to_its_periodic_images_ang": 4.27}, "parts_of_the_energy_eV": {"straining_the_slab": 2.16, "straining_the_adsorbate": 0.87, "between_its_periodic_images_without_the_slab": -0.02, "joining_the_two_in_those_shapes": -4.0}, "rVV10's_term_within_the_whole_eV": -0.44, "bader_charges_e": {"net_on_the_adsorbate's_atoms": -0.7, "at_its_closest_bonds_before_and_after": {"adsorbate O (which had bonds to 1 C)": [-1.15, -1.09], "adsorbate C (which had bonds to 2 C and 1 O)": [1.0, 0.4], "surface Ti (which had 3 N and 3 O among its neighbours)": [2.09, 2.12]}}, "dipole_of_the_free_adsorbate_debye": 0.79, "work_function_clean_and_covered_eV": [5.64, 5.73], "d_band_centre_of_the_clean_site_from_the_fermi_level_eV": {"Ti": 0.69}, "other_relaxed_structures": [{"binding": "1 of its O is bonded to 1 Ti of the surface. Within the slab 3 Ti–N bonds opened.", "closest_bonds": ["adsorbate O (which had bonds to 1 C) to surface Ti (which had 3 N and 3 O among its neighbours), 1.91 Å"], "energy_from_the_same_zero_eV": -0.78}, {"binding": "No atom of it is within bonding distance of the surface, and it has no ordinary hydrogen bond.", "energy_from_the_same_zero_eV": -0.71}], "structure": {"about": "In Å, from the slab's nearest atom, with z along the outward normal.", "cell_ang": [[10.347, 0.0, 0.0], [-5.174, 8.961, 0.0], [0.0, 0.0, 30.0]], "adsorbate": ["O 0.10 -0.58 1.78", "C -0.75 0.49 1.92", "C -2.15 0.28 2.11", "C -2.72 -0.94 2.21", "O -2.08 -2.12 2.23", "C -4.21 -1.12 2.38", "F -4.88 -0.01 2.04", "F -4.52 -1.40 3.66", "F -4.67 -2.13 1.63", "C -0.08 1.76 2.34", "F -0.87 2.82 2.17", "F 0.35 1.77 3.61", "F 1.03 1.93 1.56", "H -2.79 1.15 2.13", "H -1.13 -1.94 2.14"], "nearest_atoms_of_the_slab": ["Ti 0.00 0.00 0.00", "O 1.71 3.06 -0.88", "O -0.91 -1.45 -0.77", "O -3.48 -2.93 -0.90", "O -0.88 1.56 -0.80", "O -6.04 -1.43 -0.89", "O 1.75 0.08 -0.74", "O -3.46 0.06 -0.87", "Ti -5.19 -2.91 -1.71", "O -0.87 4.56 -0.89", "O -6.04 1.57 -0.89", "O -3.47 3.06 -0.88", "Ti -0.01 2.97 -1.85", "Ti 2.51 1.53 -1.86", "Ti -5.17 0.09 -1.76", "O 1.70 -2.91 -0.86", "N 0.88 1.62 -3.09", "N -1.81 0.07 -3.10", "N 0.88 -1.48 -3.09"]}}, "as_the_other_functionals_relaxed_it": {"rev-vdW-DF2": {"lattice_longer_by_percent": 0.1, "bond_from_its_O_to_Ti_ang": 1.9}, "vdW-DF2": {"lattice_longer_by_percent": 2.5, "bond_from_its_O_to_Ti_ang": 1.92}}, "orbital_levels_from_the_vacuum_eV": {"about": "An empty level within 1.2 eV of the vacuum is left out.", "r²SCAN+rVV10": {"free_adsorbate": {"highest_filled": -7.6, "lowest_empty": -3.84}}}, "runs_below": "They are those on the slab with its adsorbate, and any that ran out of memory. The references' had like inputs, and are left out with their warnings. The first steps were stopped after six on purpose, which the DFT code can call a failure.", "run_times": ["relaxations with a learned potential, and not DFT (123 atoms): 38 s on one shared H100.", "search for poses with the learned potential PET-MAD-S 1.6.0 and D3 (123 atoms): 1,438 s on 16 vCPUs (AMD EPYC).", "r²SCAN+rVV10 first steps from several poses in the DFT code, 3 runs (123 atoms): 497 to 861 s each on 8 vCPUs (AMD EPYC).", "r²SCAN+rVV10 relaxation, 3 runs (123 atoms): 235 to 846 s each on 8 vCPUs (AMD EPYC, Intel Xeon).", "run in the DFT code that needed more memory, 2 runs: 558 to 696 s each on 8 vCPUs (AMD EPYC, Intel Xeon).", "r²SCAN+rVV10 single point (123 atoms): 717 s on 16 vCPUs (Intel Xeon).", "r²SCAN+rVV10 single point, 2 runs (123 atoms): 918 to 1,366 s each on 8 vCPUs (Intel Xeon).", "rev-vdW-DF2 relaxation (123 atoms): 793 s on 8 vCPUs (Intel Xeon).", "rev-vdW-DF2 single point (123 atoms): 337 s on 8 vCPUs (Intel Xeon).", "vdW-DF2 relaxation (123 atoms): 794 s on 8 vCPUs (AMD EPYC).", "vdW-DF2 single point (123 atoms): 106 s on 16 vCPUs (AMD EPYC)."]}